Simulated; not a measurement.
{"formula": "Mn5SnCl12", "space_group": "C2/m", "property": "magnetic ground state among collinear orders", "method": {"name": "r²SCAN+U+rVV10 (U = 1.7 eV on Mn)", "program": "dft", "known_error": "On oxides and halides with a U in our tests, it told rightly whether a magnet has a net moment or is an antiferromagnet in 158 of 184, missed measured ordered moments by 0.3 μB on average, and gave an order to 10 of 11 that really have none. Its competing phases and elements may have used any of our builds. Put on one zero, their energies agreed within 0.13 meV per atom in nine of ten, but about one magnetic run in fifty ended in another state."}, "notes": ["The moments are spins alone, and a site's is that within a sphere whose radius is about 0.4 of its atom's shortest bond.", "A label such as Mn1 counts that element's sites, in the structure's order.", "The values with spin–orbit coupling rest on a further run, with no atom moved and the spins started along c. All the others leave it out.", "In our tests on five chlorides and bromides, the gap in r²SCAN with a U was up to 1.5 eV too narrow."], "caution": "Some of these results are doubtful; see the notes after them.", "values": {"magnetic_order": "ferrimagnetic", "kind_of_order_is_decided_in_this_method": false, "net_moment_μB_per_formula_unit": 5.0, "magnetisation_T": 0.14, "site_moments_μB": {"Mn1": 4.52, "Mn2": 4.52, "Mn3": -4.49, "Cl1": -0.06, "Cl2": 0.07, "Cl3": 0.07, "Cl4": -0.06}, "with_spin_orbit": {"sizes_of_spin_moments_μB": {"Mn": 4.51}, "net_spin_moment_μB_per_formula_unit": 5.0}, "without_it_on_the_same_k_points": {"sizes_of_spin_moments_μB": {"Mn": 4.51}, "net_spin_moment_μB_per_formula_unit": 5.0}, "list_of_orders": [{"order": "the ground state's order (spins opposed in none of the Mn2–Mn2 pairs at 3.78 Å, none of the Mn3–Mn3 pairs at 3.78 Å and all of the Mn1–Mn3 pairs at 6.20 Å)", "energy_meV_per_magnetic_atom": -0.4}, {"order": "spins opposed in none of the Mn2–Mn2 pairs at 3.78 Å, none of the Mn3–Mn3 pairs at 3.78 Å and half of the Mn1–Mn3 pairs at 6.20 Å", "energy_meV_per_magnetic_atom": -0.2}, {"order": "parallel spins", "energy_meV_per_magnetic_atom": 0}, {"order": "spins opposed in all of the Mn2–Mn2 pairs at 3.78 Å, none of the Mn3–Mn3 pairs at 3.78 Å and all of the Mn1–Mn3 pairs at 6.20 Å", "energy_meV_per_magnetic_atom": 2.2}]}, "structure": {"cell": {"a": 6.541, "b": 11.327, "c": 11.808, "beta": 100.64}, "sites": [["Mn", "2a", 0, 0, 0], ["Mn", "4g", 0, 0.3336, 0], ["Mn", "4h", 0, 0.1667, 0.5], ["Sn", "2d", 0, 0.5, 0.5], ["Cl", "4i", 0.1751, 0, 0.6261], ["Cl", "4i", 0.3735, 0, 0.1181], ["Cl", "8j", 0.1285, 0.1663, 0.8843], ["Cl", "8j", 0.2255, 0.3165, 0.6261]], "relaxed_in": "r²SCAN+U+rVV10 (U = 1.7 eV on Mn)", "starting_structure": "a calculated one from the Alexandria database"}, "ground_state": {"method": "r²SCAN+U+rVV10", "program": "dft", "energy_above_hull_meV_per_atom": 27}, "notes_on_the_results": {"notes": ["By their coarse meshes of k-points, the list's energies can be several meV off.", "The magnetic order is undecided, since the lowest states are too close to rank with confidence. One of them has opposed spins and no net moment, and the values are for another. Spins are parallel out to 3.78 Å, and opposed in all of the Mn1–Mn3 pairs at 6.20 Å and in all of the Mn2–Mn3 pairs at 6.20 Å.", "This is the lowest state found from 36 collinear starts. The list's distances and energies, per Mn, are from rougher runs with fewer k-points, on the structure relaxed from parallel spins. With the full k-points, and relaxed only where that promised a gain, this state lies 0.4 meV per Mn below parallel spins. Relaxing this order promised next to no gain, so its structure is the one to which the parallel start relaxed. In the rougher runs, an opposed order at +1.8 meV per Mn has a gap in r²SCAN+U+rVV10 that is 0.26 eV wider than parallel spins'. The list leaves out further states, from +1.5 up."]}}